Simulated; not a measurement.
{"formula": "Sr13Al6Si8O", "space_group": "C2/m", "property": "electron–phonon coupling and superconductivity", "method": {"name": "An attempt at harmonic phonons and their coupling to the electrons by linear response in PBEsol, without spin–orbit coupling", "program": "dft", "known_error": "In our tests on 33 superconductors, which were without spin–orbit coupling, it missed the measured transition temperatures by a factor of about two on average, and 19 values of λ that are inferred from experiment by a factor of 1.4."}, "notes": ["It's in PBEsol since the DFT code's linear response in r²SCAN, as we've set it up, could have outlasted the time that we give a run."], "structure": {"cell": {"a": 22.861, "b": 4.833, "c": 17.538, "beta": 125.25}, "sites": [["Sr", "2a", 0, 0, 0], ["Sr", "4i", 0.3056, 0, 0.3523], ["Sr", "4i", 0.3061, 0, 0.1089], ["Sr", "4i", 0.3154, 0, 0.609], ["Sr", "4i", 0.3475, 0, 0.8843], ["Sr", "4i", 0.4974, 0, 0.1402], ["Sr", "4i", 0.4984, 0, 0.3797], ["Al", "4i", 0.0658, 0, 0.3092], ["Al", "4i", 0.0692, 0, 0.5523], ["Al", "4i", 0.0726, 0, 0.7948], ["Si", "4i", 0.13, 0, 0.2338], ["Si", "4i", 0.1325, 0, 0.965], ["Si", "4i", 0.1386, 0, 0.4834], ["Si", "4i", 0.1443, 0, 0.7282], ["O", "2b", 0, 0.5, 0]], "relaxed_in": "r²SCAN", "starting_structure": "a calculated one from the Materials Project"}, "values": {"electron_phonon_coupling_lambda": null, "superconducting_temperature_K": null}, "ground_state": {"method": "r²SCAN", "program": "dft", "energy_above_hull_meV_per_atom": 5, "magnetic_order": "none"}, "notes_on_the_results": {"notes": ["No value is given. In PBEsol it has an imaginary harmonic phonon, of 6.0i meV at Γ. The crystal may distort, or be held by its atoms' own motion, or the functional may be wrong. In that phonon, O has 80% of the atoms' mean square displacement and Sr 16%. That displacement is 100% in the plane of a and c. Of the mean square motion between O and its nearest neighbours (Sr), nearly all is across the bonds. For the linear response, the crystal was first relaxed again in PBEsol, where its volume is 3.2% smaller."]}, "run_times": {"this_property": ["PBEsol single point (28 atoms, 12 k-points): 15 s on 4 vCPUs (AMD EPYC).", "PBEsol single point (28 atoms, 135 k-points): 20 s on 16 vCPUs (AMD EPYC).", "PBEsol relaxation (28 atoms, 54 k-points, 5 steps): 21 s on 16 vCPUs (AMD EPYC).", "PBEsol DFPT electron–phonon coupling with its ground state, Boltzmann resistivity and Eliashberg equations, stopped early after an imaginary phonon (28 atoms, 24 k-points, 3-point q-mesh): 4.0 min on 60 vCPUs (Intel Xeon).", "Together these used 4.2 vCPU-hours."]}}